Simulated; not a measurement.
{"material": "amorphous Si₁O₁.₂₂N₀.₅₂ on InAlAs₂", "family": "amorphous insulators on silicon, germanium and other cubic channels", "design": {"channel": "InAlAs2", "host": "Si", "guest": null, "share": 0.2, "nitrogen": 0.3}, "what": "one periodic stack of amorphous Si₁O₁.₂₂N₀.₅₂ and InAlAs₂(001), with two interfaces", "formula": "Al24In24As40N36O82Si62", "method": "A stack is periodic, with two abrupt interfaces on InAlAs₂(001), and has no native oxide, interlayer, hydrogen or fixed charge. Both of the channel's faces end in Al and In. The insulator has just enough extra anions to take the electrons of the faces' cut bonds. The channel is an unstrained, ordered cell of eight atoms, and not a random alloy. The insulator was melted and quenched between the faces by the learned potential PET-MAD, with every mass set to 25 u, under restraints that keep the channel whole, its back bonds free of anions, the anions apart and the film unpolarised. Then r²SCAN relaxed it for up to about eight steps at one k-point, with the channel's inner planes held, and lined up the two sides by the potentials at their atoms. The insulator's edges are medians over 6 cells of the glass alone, which PET-MAD quenched and r²SCAN relaxed. They are from PBE0 with 1/ε∞ of exact exchange, in one snapshot of PET-MAD's zero-point and 300 K vibrations. The channel's edges are HSE06's at r²SCAN's lattice, with the valence edge raised as spin–orbit coupling raises r²SCAN's. The code is our DFT code, but for the channel's lattice and spin–orbit shift and the glass's ε∞, which are VASP's.", "check_against_measurements": {"summary": "This method failed its check, against internal photoemission from one group on 12 channels and photoemission from seven groups on silicon. Between channels, a change in the insulator's conduction edge over the channel's valence edge was 0.68 eV off (root mean square), where 0.5 was allowed and predicting no change gives 0.70. A change of insulator was 0.69 eV off for electrons, against 0.64, and 0.87 for holes, against 0.92. Without silica, both were about twice as far off as predicting no change. Against internal photoemission, the conduction edges of insulators other than silica lay 0.5 eV too low on silicon, on average, and 0.5 eV too high on germanium. Barriers for holes were 0.7 eV too high on average, and Al₂O₃'s and HfO₂'s on silicon 0.9 to 2.3 eV too high. Nine of the alloy channels weren't compared, SiGe among them. The channel's gap, which the barrier for electrons subtracts, is unchecked, as are the density, the permittivity and the bonds.", "properties": {}}, "caveats": ["The potential feels no long-range field, and it sets where the ions near the interface end up, and so the interface's dipole. Melting eight pairs again in r²SCAN moved their mean barriers by up to 0.7 eV, and the standard errors leave that out.", "A stack has a gap if r²SCAN gives it over 0.3 eV at its one k-point. The others are averaged in, and the mean is unsound if they are the majority.", "By our own rule, a cell is partly crystallised if its cations' strongest Bragg peak is over half a perfect crystal's. Glassy ones have 0.15 to 0.4 of it, and some lie between.", "The hybrid's gaps of these glasses can miss those of real films by about 2 eV either way. Silica's is 9.9 eV against a measured 8.9 (Afanas'ev and Stesmans, 2000)."], "this_stack": {"electron_barrier_ev": 2.928, "hole_barrier_ev": 2.286, "r2scan_gap_at_one_k_point_ev": 0.915}, "mean_of_all_stacks": {"electron_barrier_ev": 2.611, "hole_barrier_ev": 2.604, "percent_with_a_gap": 90.0}, "partly_crystallised": false, "strongest_bragg_peak_of_the_cations": 0.149, "mean_atom_of_the_channel_faces": {"bonds_to_insulator_anions": 2.062, "bonds_to_insulator_cations": 0.312, "bonds_along_the_face": 0.0, "share_with_under_four_bonds": 0.188}, "largest_force_left_ev_angstrom": 0.054, "quench_ps": 13.8, "structure_from_learned_potential": {"lattice_angstrom": [[11.771, 0.0, 0.0], [0.0, 11.771, 0.0], [0.0, 0.0, 32.901]], "sites_fractional": [["Al", 0.9676, 0.9268, 0.4524], ["In", 0.2573, 0.2497, 0.4513], ["Al", 0.9706, 0.4287, 0.4797], ["In", 0.2205, 0.7282, 0.4388], ["Al", 0.5033, 0.9705, 0.4599], ["In", 0.7192, 0.3025, 0.4466], ["Al", 0.5141, 0.5225, 0.4368], ["In", 0.7476, 0.7375, 0.4339], ["As", 0.1116, 0.3818, 0.4126], ["As", 0.3954, 0.1163, 0.4097], ["As", 0.095, 0.8656, 0.3974], ["As", 0.384, 0.6371, 0.3977], ["As", 0.6005, 0.3877, 0.3899], ["As", 0.8705, 0.1662, 0.4115], ["As", 0.6066, 0.8763, 0.4011], ["As", 0.9047, 0.6141, 0.4019], ["Al", 0.0048, 0.2614, 0.3618], ["In", 0.2512, 0.0029, 0.3604], ["Al", 0.9896, 0.739, 0.3537], ["In", 0.246, 0.4953, 0.3598], ["Al", 0.4925, 0.2407, 0.357], ["In", 0.7521, 0.0068, 0.3616], ["Al", 0.5019, 0.7541, 0.3548], ["In", 0.7594, 0.5092, 0.356], ["As", 0.1142, 0.125, 0.313], ["As", 0.3858, 0.375, 0.313], ["As", 0.1142, 0.625, 0.313], ["As", 0.3858, 0.875, 0.313], ["As", 0.6142, 0.125, 0.313], ["As", 0.8858, 0.375, 0.313], ["As", 0.6142, 0.625, 0.313], ["As", 0.8858, 0.875, 0.313], ["Al", 0.0, 0.0, 0.2683], ["In", 0.25, 0.25, 0.2683], ["Al", 0.0, 0.5, 0.2683], ["In", 0.25, 0.75, 0.2683], ["Al", 0.5, 0.0, 0.2683], ["In", 0.75, 0.25, 0.2683], ["Al", 0.5, 0.5, 0.2683], ["In", 0.75, 0.75, 0.2683], ["As", 0.1142, 0.375, 0.2236], ["As", 0.3858, 0.125, 0.2236], ["As", 0.1142, 0.875, 0.2236], ["As", 0.3858, 0.625, 0.2236], ["As", 0.6142, 0.375, 0.2236], ["As", 0.8858, 0.125, 0.2236], ["As", 0.6142, 0.875, 0.2236], ["As", 0.8858, 0.625, 0.2236], ["Al", 0.0, 0.25, 0.1789], ["In", 0.25, 0.0, 0.1789], ["Al", 0.0, 0.75, 0.1789], ["In", 0.25, 0.5, 0.1789], ["Al", 0.5, 0.25, 0.1789], ["In", 0.75, 0.0, 0.1789], ["Al", 0.5, 0.75, 0.1789], ["In", 0.75, 0.5, 0.1789], ["As", 0.1142, 0.125, 0.1342], ["As", 0.3858, 0.375, 0.1342], ["As", 0.1142, 0.625, 0.1342], ["As", 0.3858, 0.875, 0.1342], ["As", 0.6142, 0.125, 0.1342], ["As", 0.8858, 0.375, 0.1342], ["As", 0.6142, 0.625, 0.1342], ["As", 0.8858, 0.875, 0.1342], ["Al", 0.0108, 0.9907, 0.0919], ["In", 0.2543, 0.2457, 0.0899], ["Al", 0.9954, 0.501, 0.0908], ["In", 0.2506, 0.7505, 0.0923], ["Al", 0.5083, 0.0043, 0.0869], ["In", 0.7533, 0.2438, 0.0871], ["Al", 0.4987, 0.4998, 0.0895], ["In", 0.7439, 0.7595, 0.0904], ["As", 0.1206, 0.3812, 0.0485], ["As", 0.3886, 0.1318, 0.0403], ["As", 0.124, 0.873, 0.0461], ["As", 0.392, 0.6351, 0.0467], ["As", 0.613, 0.3822, 0.0391], ["As", 0.9004, 0.1103, 0.049], ["As", 0.639, 0.8988, 0.0426], ["As", 0.8873, 0.6367, 0.0474], ["Al", 0.9937, 0.2595, 0.0109], ["In", 0.2798, 0.9665, 0.0001], ["Al", 0.0073, 0.757, 0.9994], ["In", 0.2159, 0.551, 0.0117], ["Al", 0.4638, 0.2887, 0.9985], ["In", 0.8176, 0.9877, 0.9894], ["Al", 0.5038, 0.7787, 0.0064], ["In", 0.723, 0.5544, 0.005], ["O", 0.6609, 0.4454, 0.6059], ["O", 0.4191, 0.608, 0.7576], ["N", 0.2835, 0.9886, 0.8322], ["Si", 0.0408, 0.7908, 0.8602], ["N", 0.2751, 0.2292, 0.5157], ["Si", 0.7366, 0.3314, 0.8799], ["N", 0.122, 0.8235, 0.6077], ["Si", 0.3195, 0.4041, 0.6803], ["O", 0.2325, 0.9209, 0.6682], ["N", 0.137, 0.6977, 0.8365], ["O", 0.606, 0.8949, 0.6751], ["Si", 0.6911, 0.4216, 0.7391], ["N", 0.5692, 0.1183, 0.6712], ["Si", 0.9496, 0.1542, 0.4808], ["O", 0.2706, 0.2993, 0.5933], ["N", 0.4669, 0.563, 0.5876], ["O", 0.1391, 0.129, 0.6242], ["Si", 0.3406, 0.8767, 0.5087], ["O", 0.8273, 0.051, 0.7194], ["O", 0.3666, 0.0167, 0.5009], ["Si", 0.9102, 0.405, 0.7972], ["Si", 0.5997, 0.5454, 0.5757], ["Si", 0.2897, 0.3662, 0.9304], ["Si", 0.4705, 0.2081, 0.6629], ["O", 0.7386, 0.8514, 0.6085], ["O", 0.0464, 0.5221, 0.5089], ["O", 0.6251, 0.0234, 0.4854], ["O", 0.4109, 0.9801, 0.7088], ["Si", 0.9644, 0.412, 0.8869], ["Si", 0.6769, 0.839, 0.711], ["O", 0.0737, 0.4192, 0.7136], ["O", 0.4504, 0.3498, 0.5467], ["O", 0.6897, 0.4242, 0.6882], ["O", 0.1023, 0.9067, 0.875], ["Si", 0.1274, 0.5891, 0.9332], ["O", 0.3223, 0.4276, 0.7285], ["Si", 0.3938, 0.9272, 0.8518], ["Si", 0.8254, 0.1495, 0.5678], ["Si", 0.1379, 0.1491, 0.9371], ["N", 0.8545, 0.3428, 0.9112], ["Si", 0.8691, 0.7791, 0.9259], ["O", 0.1997, 0.4931, 0.8133], ["Si", 0.1771, 0.2592, 0.8635], ["O", 0.8194, 0.4552, 0.4794], ["O", 0.3243, 0.7059, 0.6245], ["Si", 0.7412, 0.1218, 0.8278], ["O", 0.7226, 0.0667, 0.5824], ["Si", 0.5511, 0.4507, 0.6859], ["Si", 0.3115, 0.4539, 0.8399], ["O", 0.607, 0.848, 0.9348], ["O", 0.7973, 0.8441, 0.8906], ["O", 0.3871, 0.7658, 0.7034], ["O", 0.212, 0.3035, 0.6719], ["O", 0.2143, 0.2618, 0.9484], ["O", 0.811, 0.8414, 0.7011], ["O", 0.4581, 0.4382, 0.4747], ["N", 0.5491, 0.4362, 0.7393], ["N", 0.792, 0.1239, 0.9451], ["N", 0.0484, 0.0497, 0.475], ["Si", 0.4229, 0.4714, 0.7606], ["N", 0.9358, 0.8316, 0.8274], ["Si", 0.4752, 0.7201, 0.7378], ["O", 0.6435, 0.2574, 0.9062], ["Si", 0.1596, 0.0168, 0.8508], ["N", 0.5805, 0.6472, 0.8944], ["O", 0.2399, 0.623, 0.4858], ["N", 0.0925, 0.6415, 0.9789], ["O", 0.7871, 0.6493, 0.8505], ["O", 0.9681, 0.2772, 0.7929], ["O", 0.1728, 0.0258, 0.5417], ["O", 0.9306, 0.1266, 0.5996], ["O", 0.2098, 0.8671, 0.4911], ["Si", 0.1721, 0.5659, 0.5227], ["O", 0.8199, 0.943, 0.457], ["Si", 0.0879, 0.2875, 0.703], ["Si", 0.5066, 0.989, 0.6723], ["Si", 0.2646, 0.6899, 0.865], ["N", 0.1565, 0.1305, 0.8864], ["O", 0.7634, 0.8992, 0.5323], ["O", 0.1617, 0.042, 0.9641], ["O", 0.9834, 0.2829, 0.4913], ["N", 0.9956, 0.9831, 0.6643], ["Si", 0.5392, 0.3893, 0.511], ["Si", 0.0075, 0.1144, 0.6406], ["Si", 0.7458, 0.0451, 0.7595], ["N", 0.3827, 0.7765, 0.8567], ["O", 0.6913, 0.0671, 0.8698], ["O", 0.2973, 0.504, 0.6489], ["Si", 0.6356, 0.7135, 0.9346], ["O", 0.0619, 0.3232, 0.8766], ["O", 0.7716, 0.6782, 0.9395], ["Si", 0.689, 0.9357, 0.5749], ["N", 0.9089, 0.8439, 0.9691], ["O", 0.3719, 0.0755, 0.5735], ["Si", 0.911, 0.941, 0.7069], ["Si", 0.4276, 0.9495, 0.5842], ["O", 0.1118, 0.2025, 0.7406], ["O", 0.8678, 0.317, 0.9914], ["N", 0.286, 0.3515, 0.8775], ["O", 0.4388, 0.943, 0.632], ["N", 0.1116, 0.6562, 0.7504], ["Si", 0.4004, 0.5888, 0.6295], ["O", 0.0659, 0.7866, 0.6881], ["O", 0.4364, 0.8384, 0.4769], ["O", 0.644, 0.5852, 0.4533], ["Si", 0.1111, 0.595, 0.7996], ["Si", 0.8701, 0.2444, 0.9489], ["Si", 0.7273, 0.5589, 0.4936], ["Si", 0.5011, 0.9398, 0.9382], ["O", 0.4007, 0.4146, 0.8044], ["O", 0.6816, 0.4508, 0.8669], ["N", 0.8329, 0.0326, 0.8006], ["Si", 0.312, 0.8832, 0.7067], ["N", 0.6312, 0.4989, 0.5273], ["O", 0.9803, 0.7316, 0.9005], ["O", 0.6834, 0.6574, 0.579], ["Si", 0.3122, 0.3399, 0.547], ["O", 0.228, 0.4864, 0.9453], ["O", 0.5889, 0.67, 0.98], ["O", 0.8124, 0.659, 0.6437], ["O", 0.5106, 0.961, 0.8264], ["Si", 0.2483, 0.7601, 0.5878], ["N", 0.7964, 0.6879, 0.4973], ["Si", 0.2924, 0.0972, 0.5333], ["Si", 0.1056, 0.8811, 0.6547], ["N", 0.6925, 0.8221, 0.8147], ["O", 0.0008, 0.223, 0.6724], ["N", 0.9959, 0.5142, 0.7825], ["Si", 0.7844, 0.3895, 0.6064], ["N", 0.8915, 0.4364, 0.6303], ["N", 0.1595, 0.6654, 0.5614], ["Si", 0.4722, 0.6585, 0.8584], ["N", 0.4545, 0.3469, 0.6692], ["O", 0.5728, 0.0618, 0.9425], ["Si", 0.2411, 0.216, 0.6295], ["Si", 0.7563, 0.0024, 0.4953], ["O", 0.7704, 0.2514, 0.841], ["N", 0.3546, 0.5726, 0.8631], ["N", 0.7899, 0.4094, 0.7704], ["O", 0.6533, 0.9374, 0.7498], ["O", 0.2193, 0.8628, 0.7428], ["O", 0.9003, 0.4418, 0.8452], ["Si", 0.025, 0.5425, 0.733], ["O", 0.6116, 0.7215, 0.723], ["O", 0.9309, 0.5745, 0.6997], ["O", 0.5552, 0.9308, 0.5656], ["Si", 0.9137, 0.5643, 0.6506], ["N", 0.9075, 0.733, 0.5722], ["O", 0.4949, 0.5682, 0.6698], ["O", 0.4073, 0.3551, 0.9566], ["Si", 0.0439, 0.7057, 0.591], ["O", 0.7894, 0.2808, 0.5767], ["O", 0.2049, 0.6837, 0.91], ["N", 0.9885, 0.8988, 0.7493], ["O", 0.3505, 0.1566, 0.649], ["N", 0.9906, 0.8524, 0.5041], ["Si", 0.0968, 0.798, 0.7367], ["O", 0.6652, 0.1354, 0.7842], ["O", 0.0252, 0.6172, 0.628], ["O", 0.5623, 0.6038, 0.8241], ["Si", 0.7986, 0.7911, 0.8434], ["Si", 0.6729, 0.1223, 0.9157], ["O", 0.4793, 0.8124, 0.7737], ["O", 0.4255, 0.9629, 0.8989], ["Si", 0.8796, 0.7772, 0.5237], ["Si", 0.1014, 0.9499, 0.5087], ["N", 0.3412, 0.8489, 0.5601], ["O", 0.6172, 0.2848, 0.496], ["N", 0.424, 0.8847, 0.9773], ["Si", 0.0753, 0.1897, 0.7895], ["N", 0.8406, 0.1134, 0.5157], ["N", 0.0594, 0.0554, 0.8114], ["Si", 0.9571, 0.9542, 0.7982], ["O", 0.182, 0.2444, 0.8147], ["O", 0.0284, 0.5158, 0.91], ["Si", 0.5807, 0.8784, 0.7971], ["Si", 0.7848, 0.7213, 0.6018], ["O", 0.2446, 0.4542, 0.5373], ["Si", 0.6671, 0.5848, 0.8572], ["O", 0.011, 0.2038, 0.9564]]}, "structure_after_r2scan": {"lattice_angstrom": [[11.771, 0.0, 0.0], [0.0, 11.771, 0.0], [0.0, 0.0, 32.901]], "sites_fractional": [["Al", 0.9678, 0.9187, 0.4521], ["In", 0.2613, 0.2492, 0.4512], ["Al", 0.9706, 0.4193, 0.4806], ["In", 0.2154, 0.722, 0.439], ["Al", 0.5024, 0.9647, 0.4604], ["In", 0.7209, 0.295, 0.4468], ["Al", 0.5138, 0.5154, 0.437], ["In", 0.7461, 0.7344, 0.4343], ["As", 0.1111, 0.3781, 0.4133], ["As", 0.3973, 0.1146, 0.4096], ["As", 0.0959, 0.8632, 0.3971], ["As", 0.3832, 0.6346, 0.399], ["As", 0.6036, 0.3839, 0.3901], ["As", 0.8696, 0.1597, 0.4113], ["As", 0.6048, 0.872, 0.4011], ["As", 0.9053, 0.6149, 0.4021], ["Al", 0.0039, 0.2587, 0.362], ["In", 0.2517, 0.0025, 0.361], ["Al", 0.9885, 0.7386, 0.3536], ["In", 0.2452, 0.4946, 0.3603], ["Al", 0.4926, 0.2401, 0.357], ["In", 0.7498, 0.0034, 0.3618], ["Al", 0.4993, 0.7511, 0.3549], ["In", 0.7601, 0.5091, 0.3564], ["As", 0.1142, 0.125, 0.313], ["As", 0.3858, 0.375, 0.313], ["As", 0.1142, 0.625, 0.313], ["As", 0.3858, 0.875, 0.313], ["As", 0.6142, 0.125, 0.313], ["As", 0.8858, 0.375, 0.313], ["As", 0.6142, 0.625, 0.313], ["As", 0.8858, 0.875, 0.313], ["Al", 0.0, 0.0, 0.2683], ["In", 0.25, 0.25, 0.2683], ["Al", 0.0, 0.5, 0.2683], ["In", 0.25, 0.75, 0.2683], ["Al", 0.5, 0.0, 0.2683], ["In", 0.75, 0.25, 0.2683], ["Al", 0.5, 0.5, 0.2683], ["In", 0.75, 0.75, 0.2683], ["As", 0.1142, 0.375, 0.2236], ["As", 0.3858, 0.125, 0.2236], ["As", 0.1142, 0.875, 0.2236], ["As", 0.3858, 0.625, 0.2236], ["As", 0.6142, 0.375, 0.2236], ["As", 0.8858, 0.125, 0.2236], ["As", 0.6142, 0.875, 0.2236], ["As", 0.8858, 0.625, 0.2236], ["Al", 0.0, 0.25, 0.1789], ["In", 0.25, 0.0, 0.1789], ["Al", 0.0, 0.75, 0.1789], ["In", 0.25, 0.5, 0.1789], ["Al", 0.5, 0.25, 0.1789], ["In", 0.75, 0.0, 0.1789], ["Al", 0.5, 0.75, 0.1789], ["In", 0.75, 0.5, 0.1789], ["As", 0.1142, 0.125, 0.1342], ["As", 0.3858, 0.375, 0.1342], ["As", 0.1142, 0.625, 0.1342], ["As", 0.3858, 0.875, 0.1342], ["As", 0.6142, 0.125, 0.1342], ["As", 0.8858, 0.375, 0.1342], ["As", 0.6142, 0.625, 0.1342], ["As", 0.8858, 0.875, 0.1342], ["Al", 0.0106, 0.9907, 0.0913], ["In", 0.254, 0.2458, 0.0896], ["Al", 0.9954, 0.5004, 0.0903], ["In", 0.2505, 0.7501, 0.0917], ["Al", 0.508, 0.0041, 0.0866], ["In", 0.7516, 0.2452, 0.0866], ["Al", 0.4979, 0.5008, 0.089], ["In", 0.7453, 0.7581, 0.0899], ["As", 0.1177, 0.3782, 0.0473], ["As", 0.3884, 0.1312, 0.0399], ["As", 0.1224, 0.8717, 0.0451], ["As", 0.3901, 0.634, 0.0455], ["As", 0.6106, 0.3817, 0.0385], ["As", 0.8964, 0.1087, 0.0485], ["As", 0.6374, 0.8962, 0.0419], ["As", 0.8885, 0.6358, 0.0464], ["Al", 0.9902, 0.2559, 0.0099], ["In", 0.2791, 0.9665, 0.9997], ["Al", 0.0064, 0.7551, 0.9975], ["In", 0.2147, 0.5471, 0.0105], ["Al", 0.4629, 0.2874, 0.9978], ["In", 0.813, 0.9846, 0.9886], ["Al", 0.5013, 0.777, 0.0048], ["In", 0.7248, 0.5512, 0.0043], ["O", 0.6601, 0.437, 0.6047], ["O", 0.4175, 0.6022, 0.7567], ["N", 0.2821, 0.9852, 0.8312], ["Si", 0.0386, 0.7861, 0.8591], ["N", 0.2764, 0.222, 0.5155], ["Si", 0.7349, 0.3279, 0.8786], ["N", 0.1222, 0.8157, 0.6076], ["Si", 0.3188, 0.3977, 0.6793], ["O", 0.2311, 0.9154, 0.6682], ["N", 0.1342, 0.6921, 0.8355], ["O", 0.6044, 0.8862, 0.6745], ["Si", 0.6903, 0.4137, 0.738], ["N", 0.5678, 0.1103, 0.6714], ["Si", 0.9513, 0.145, 0.4805], ["O", 0.2725, 0.2909, 0.5932], ["N", 0.4673, 0.5576, 0.5866], ["O", 0.1389, 0.122, 0.6238], ["Si", 0.3419, 0.8691, 0.5085], ["O", 0.8253, 0.0453, 0.7183], ["O", 0.368, 0.0094, 0.5001], ["Si", 0.9093, 0.3976, 0.7963], ["Si", 0.5998, 0.5381, 0.5747], ["Si", 0.2877, 0.3626, 0.9295], ["Si", 0.4696, 0.2004, 0.6632], ["O", 0.7388, 0.8426, 0.608], ["O", 0.0438, 0.5104, 0.5115], ["O", 0.6256, 0.0155, 0.4851], ["O", 0.4101, 0.9729, 0.7089], ["Si", 0.9631, 0.4078, 0.8859], ["Si", 0.6761, 0.832, 0.7105], ["O", 0.0749, 0.4136, 0.7126], ["O", 0.4518, 0.3413, 0.5467], ["O", 0.6881, 0.4163, 0.6871], ["O", 0.1016, 0.901, 0.874], ["Si", 0.1251, 0.5855, 0.9322], ["O", 0.3224, 0.4219, 0.7273], ["Si", 0.3918, 0.9234, 0.8507], ["Si", 0.8255, 0.1411, 0.567], ["Si", 0.1353, 0.1457, 0.9363], ["N", 0.8528, 0.3389, 0.9099], ["Si", 0.8665, 0.7771, 0.9246], ["O", 0.1979, 0.4876, 0.8125], ["Si", 0.1759, 0.2543, 0.8629], ["O", 0.82, 0.4472, 0.4784], ["O", 0.3246, 0.6994, 0.6242], ["Si", 0.7387, 0.1185, 0.8263], ["O", 0.7238, 0.058, 0.5823], ["Si", 0.5497, 0.4439, 0.685], ["Si", 0.3101, 0.4488, 0.8389], ["O", 0.6051, 0.8457, 0.9337], ["O", 0.795, 0.8413, 0.8893], ["O", 0.3859, 0.7594, 0.7027], ["O", 0.2116, 0.2971, 0.6713], ["O", 0.213, 0.2575, 0.9473], ["O", 0.8101, 0.8351, 0.7004], ["O", 0.4583, 0.427, 0.474], ["N", 0.5484, 0.4309, 0.7384], ["N", 0.7904, 0.1193, 0.9435], ["N", 0.0499, 0.0409, 0.4748], ["Si", 0.422, 0.4656, 0.7598], ["N", 0.9338, 0.8273, 0.8264], ["Si", 0.4743, 0.7141, 0.7371], ["O", 0.642, 0.2546, 0.9052], ["Si", 0.1585, 0.0116, 0.85], ["N", 0.5789, 0.644, 0.8937], ["O", 0.2325, 0.6105, 0.4843], ["N", 0.0912, 0.6383, 0.9778], ["O", 0.7855, 0.6451, 0.8498], ["O", 0.9675, 0.2704, 0.7921], ["O", 0.1749, 0.0174, 0.5412], ["O", 0.9313, 0.1205, 0.5987], ["O", 0.2116, 0.8584, 0.4906], ["Si", 0.1706, 0.556, 0.523], ["O", 0.82, 0.9325, 0.4568], ["Si", 0.087, 0.2816, 0.7024], ["Si", 0.5055, 0.9812, 0.6723], ["Si", 0.2625, 0.6859, 0.8638], ["N", 0.1547, 0.1255, 0.8857], ["O", 0.7619, 0.8913, 0.5319], ["O", 0.1579, 0.0406, 0.9644], ["O", 0.9846, 0.2738, 0.4912], ["N", 0.9944, 0.9771, 0.6635], ["Si", 0.54, 0.3794, 0.5106], ["Si", 0.0068, 0.1085, 0.6399], ["Si", 0.744, 0.0396, 0.7585], ["N", 0.3809, 0.7726, 0.8557], ["O", 0.6874, 0.0647, 0.8682], ["O", 0.2972, 0.4963, 0.6473], ["Si", 0.633, 0.7111, 0.9339], ["O", 0.0613, 0.3194, 0.876], ["O", 0.7695, 0.6765, 0.9385], ["Si", 0.6895, 0.9273, 0.5745], ["N", 0.9067, 0.8422, 0.9678], ["O", 0.3734, 0.0677, 0.573], ["Si", 0.9094, 0.9354, 0.7062], ["Si", 0.428, 0.9416, 0.5841], ["O", 0.1115, 0.1967, 0.7398], ["O", 0.8638, 0.3122, 0.9903], ["N", 0.2847, 0.3471, 0.8767], ["O", 0.4374, 0.9356, 0.632], ["N", 0.1082, 0.6509, 0.7495], ["Si", 0.4003, 0.582, 0.6286], ["O", 0.064, 0.781, 0.6875], ["O", 0.4386, 0.831, 0.477], ["O", 0.6436, 0.5796, 0.4532], ["Si", 0.1091, 0.5886, 0.7986], ["Si", 0.8671, 0.2405, 0.9476], ["Si", 0.7277, 0.5512, 0.493], ["Si", 0.499, 0.9378, 0.9371], ["O", 0.3993, 0.409, 0.8035], ["O", 0.6796, 0.4474, 0.8659], ["N", 0.831, 0.0288, 0.7995], ["Si", 0.3106, 0.8766, 0.7066], ["N", 0.6314, 0.4899, 0.5264], ["O", 0.9779, 0.7285, 0.8997], ["O", 0.6848, 0.6488, 0.5777], ["Si", 0.3136, 0.3319, 0.5471], ["O", 0.2248, 0.4823, 0.9442], ["O", 0.587, 0.6684, 0.9792], ["O", 0.8115, 0.65, 0.643], ["O", 0.5083, 0.9568, 0.8248], ["Si", 0.2482, 0.7526, 0.5876], ["N", 0.7979, 0.6795, 0.4967], ["Si", 0.2941, 0.0898, 0.5328], ["Si", 0.1048, 0.8752, 0.6543], ["N", 0.6907, 0.8166, 0.8135], ["O", 0.0002, 0.2175, 0.6716], ["N", 0.995, 0.5066, 0.7813], ["Si", 0.7839, 0.3816, 0.6047], ["N", 0.8913, 0.4281, 0.6287], ["N", 0.1598, 0.6579, 0.561], ["Si", 0.47, 0.6545, 0.8578], ["N", 0.454, 0.34, 0.6683], ["O", 0.5705, 0.0598, 0.9412], ["Si", 0.2407, 0.2087, 0.6294], ["Si", 0.7565, 0.9934, 0.4951], ["O", 0.7675, 0.2483, 0.8394], ["N", 0.3525, 0.5688, 0.8616], ["N", 0.7906, 0.4006, 0.7686], ["O", 0.6519, 0.9316, 0.7488], ["O", 0.2178, 0.8558, 0.7425], ["O", 0.899, 0.4361, 0.844], ["Si", 0.0236, 0.5362, 0.7321], ["O", 0.6109, 0.7143, 0.7226], ["O", 0.9283, 0.5642, 0.6989], ["O", 0.5555, 0.9234, 0.5655], ["Si", 0.9127, 0.5553, 0.6497], ["N", 0.9086, 0.7243, 0.5719], ["O", 0.4944, 0.5614, 0.6687], ["O", 0.4045, 0.3537, 0.9563], ["Si", 0.0447, 0.6975, 0.5911], ["O", 0.7876, 0.2721, 0.5753], ["O", 0.2034, 0.6793, 0.9088], ["N", 0.987, 0.8945, 0.7486], ["O", 0.3493, 0.1493, 0.6493], ["N", 0.9921, 0.8443, 0.504], ["Si", 0.0945, 0.7927, 0.7361], ["O", 0.6629, 0.1307, 0.7825], ["O", 0.0251, 0.6093, 0.628], ["O", 0.5603, 0.6004, 0.8234], ["Si", 0.7965, 0.7867, 0.8422], ["Si", 0.6708, 0.1193, 0.9142], ["O", 0.478, 0.807, 0.7727], ["O", 0.4241, 0.9601, 0.8976], ["Si", 0.8839, 0.7657, 0.5231], ["Si", 0.1031, 0.9416, 0.5083], ["N", 0.3415, 0.8415, 0.5598], ["O", 0.6174, 0.2743, 0.4958], ["N", 0.4223, 0.884, 0.9763], ["Si", 0.0752, 0.1837, 0.7889], ["N", 0.8416, 0.1039, 0.5151], ["N", 0.0582, 0.0501, 0.8108], ["Si", 0.9551, 0.9502, 0.7975], ["O", 0.1811, 0.2394, 0.814], ["O", 0.0263, 0.513, 0.9084], ["Si", 0.5788, 0.8734, 0.7962], ["Si", 0.7849, 0.7129, 0.6012], ["O", 0.2468, 0.4467, 0.5374], ["Si", 0.6651, 0.5817, 0.8564], ["O", 0.0086, 0.2014, 0.9554]]}, "definitions": "The barrier for holes is the channel's valence edge less the insulator's, and that for electrons is the insulator's conduction edge less the channel's. By our own rule, the glass's valence edge passes over one filled level for every 20 anions, which in oxides usually puts it 0.2 to 0.7 eV under the highest, and with nitrogen can put it further. Its conduction edge passes over up to as many empty levels that are spread over fewer than ten atoms.", "run_times": ["r²SCAN and HSE06 on the channel's crystal in our DFT code (8 atoms): 322 s on 16 vCPUs (Intel Xeon).", "melt, quench and vibrations of the glass with PET-MAD, 6 runs (118 atoms): 2,823 to 2,901 s each on 4 vCPUs (AMD EPYC).", "r²SCAN relaxation of the glass in our DFT code, 6 runs (118 atoms): 81 to 374 s each on 16 vCPUs (AMD EPYC, Intel Xeon).", "levels of the glass in our DFT code, once with HSE06 and twice with dielectric-dependent PBE0, 6 runs (118 atoms): 159 to 203 s each on 16 vCPUs (AMD EPYC).", "melt and quench of the insulator on the channel with PET-MAD, 10 runs (268 atoms): 621 to 1,804 s each on 16 vCPUs (AMD EPYC, Intel Xeon).", "r²SCAN relaxation of the stack in our DFT code, 10 runs (268 atoms): 190 to 486 s each on 16 vCPUs (AMD EPYC, Intel Xeon)."]}